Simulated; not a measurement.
{"series": "Ions by the loss of Me from MMe(OH), in the gas", "what_changes": "the central atom, M", "about": "These values are gathered from the members' own records, and the series may have further members that aren't given here. A pair of members is compared in the methods that have both. The methods disagree on it if two put it in opposite orders, each by more than any stated margin, and it's otherwise too close to tell if one is within that margin. Signs are counted likewise. A percentage is null where the mean size is within the margin. Agreement between methods doesn't show that they're right.", "quantities": [{"quantity": "the threshold at 0 K of dissociative attachment, with the electron on what is lost, in eV", "methods_and_checks": ["A threshold is the least energy that an electron has to bring for the parts at rest, with no barrier or resonance calculated, and a negative one means that the step gives out energy. Single points in PySCF, in a triple-zeta basis with diffuse functions (quadruple zeta for CCSD(T)), on ωB97X-D3(BJ) structures, with a shared spin–orbit shift and, unless the value is vertical, zero-point energy. A member may never have been made. Each ion has the lowest form that any start reached. Other isomers weren't searched for, and may lie lower. Thresholds of attachment aren't checked against measurements."], "members": [{"member": "e⁻ + MgMe(OH) → Mg(OH) + CH3⁻", "ωB97M-V": 2.79, "PBE0-D3(BJ)": 2.66, "r²SCAN-D4": 2.58, "B2GP-PLYP-D3(BJ)": 2.7, "CCSD(T)": 2.69}, {"member": "e⁻ + ZnMe(OH) → Zn(OH) + CH3⁻", "ωB97M-V": 3.21, "PBE0-D3(BJ)": 3.21, "r²SCAN-D4": 3.16, "B2GP-PLYP-D3(BJ)": 3.21, "CCSD(T)": 3.28}, {"member": "e⁻ + BMe(OH) → B(OH) + CH3⁻", "ωB97M-V": 2.22, "PBE0-D3(BJ)": 2.69, "r²SCAN-D4": 2.69, "B2GP-PLYP-D3(BJ)": 2.45, "CCSD(T)": 2.2}, {"member": "e⁻ + AlMe(OH) → Al(OH) + CH3⁻", "ωB97M-V": 1.21, "PBE0-D3(BJ)": 1.59, "r²SCAN-D4": 1.66, "B2GP-PLYP-D3(BJ)": 1.44, "CCSD(T)": 1.31}, {"member": "e⁻ + GaMe(OH) → Ga(OH) + CH3⁻", "ωB97M-V": 0.8, "PBE0-D3(BJ)": 1.03, "r²SCAN-D4": 1.05, "B2GP-PLYP-D3(BJ)": 0.92, "CCSD(T)": 0.81}, {"member": "e⁻ + InMe(OH) → In(OH) + CH3⁻", "ωB97M-V": 0.61, "PBE0-D3(BJ)": 0.76, "r²SCAN-D4": 0.77, "B2GP-PLYP-D3(BJ)": 0.6, "CCSD(T)": 0.53}, {"member": "e⁻ + SiMe(OH) → Si(OH) + CH3⁻", "ωB97M-V": 3.18, "PBE0-D3(BJ)": 3.14, "r²SCAN-D4": 3.06, "B2GP-PLYP-D3(BJ)": 3.12, "CCSD(T)": 3.1}, {"member": "e⁻ + GeMe(OH) → Ge(OH) + CH3⁻", "ωB97M-V": 2.73, "PBE0-D3(BJ)": 2.8, "r²SCAN-D4": 2.73, "B2GP-PLYP-D3(BJ)": 2.79, "CCSD(T)": 2.74}, {"member": "e⁻ + SnMe(OH) → Sn(OH) + CH3⁻", "ωB97M-V": 2.41, "PBE0-D3(BJ)": 2.48, "r²SCAN-D4": 2.4, "B2GP-PLYP-D3(BJ)": 2.46, "CCSD(T)": 2.42}], "agreement": {"margin": 0.05, "all methods": {"on_each_member's_sign": {"agree": 9, "disagree": 0}, "on_each_pair's_order": {"agree": 31, "disagree": 3, "too_close_to_tell": 2}}, "PBE0-D3(BJ) against ωB97M-V": {"on_each_member's_sign": {"agree": 9, "disagree": 0}, "on_each_pair's_order": {"agree": 32, "disagree": 2, "too_close_to_tell": 2}, "mean_difference": 0.133, "mean_absolute_difference_as_percent_of_the_mean_size": 8.0, "mean_absolute_difference_in_changes_between_members_as_percent_of_their_mean_size": 19.8}, "r²SCAN-D4 against ωB97M-V": {"on_each_member's_sign": {"agree": 9, "disagree": 0}, "on_each_pair's_order": {"agree": 31, "disagree": 3, "too_close_to_tell": 2}, "mean_difference": 0.104, "mean_absolute_difference_as_percent_of_the_mean_size": 9.0, "mean_absolute_difference_in_changes_between_members_as_percent_of_their_mean_size": 24.5}, "B2GP-PLYP-D3(BJ) against ωB97M-V": {"on_each_member's_sign": {"agree": 9, "disagree": 0}, "on_each_pair's_order": {"agree": 33, "disagree": 1, "too_close_to_tell": 2}, "mean_difference": 0.0589, "mean_absolute_difference_as_percent_of_the_mean_size": 4.4, "mean_absolute_difference_in_changes_between_members_as_percent_of_their_mean_size": 11.6}, "CCSD(T) against ωB97M-V": {"on_each_member's_sign": {"agree": 9, "disagree": 0}, "on_each_pair's_order": {"agree": 34, "disagree": 0, "too_close_to_tell": 2}, "mean_difference": -0.00889, "mean_absolute_difference_as_percent_of_the_mean_size": 2.5, "mean_absolute_difference_in_changes_between_members_as_percent_of_their_mean_size": 6.9}}}, {"quantity": "the threshold at 0 K of dissociative ionisation, in eV", "methods_and_checks": ["A threshold is the least energy that an electron has to bring for the parts at rest, with no barrier or resonance calculated, and a negative one means that the step gives out energy. Single points in PySCF, in a triple-zeta basis with diffuse functions (quadruple zeta for CCSD(T)), on ωB97X-D3(BJ) structures, with a shared spin–orbit shift and, unless the value is vertical, zero-point energy. A member may never have been made. Each ion has the lowest form that any start reached. Other isomers weren't searched for, and may lie lower. The check that follows covers only the members that are marked as within it. On 16 measured thresholds of dissociative ionisation (of halomethanes, three hydrides and three carbonyls), ωB97M-V is off by a mean of 0.25 eV (2.1%), which passes the limit of 3% that was set beforehand, as do its trends."], "members": [{"member": "e⁻ + MgMe(OH) → Mg(OH)⁺ + CH3 + 2 e⁻", "ωB97M-V": 10.17, "PBE0-D3(BJ)": 10.13, "r²SCAN-D4": 9.93, "B2GP-PLYP-D3(BJ)": 10.11, "CCSD(T)": 10.12}, {"member": "e⁻ + ZnMe(OH) → Zn(OH)⁺ + CH3 + 2 e⁻", "ωB97M-V": 11.91, "PBE0-D3(BJ)": 11.86, "r²SCAN-D4": 11.89, "B2GP-PLYP-D3(BJ)": 11.82, "CCSD(T)": 11.93}, {"member": "e⁻ + BMe(OH) → B(OH)⁺ + CH3 + 2 e⁻", "ωB97M-V": 12.01, "PBE0-D3(BJ)": 12.1, "r²SCAN-D4": 11.91, "B2GP-PLYP-D3(BJ)": 11.93, "CCSD(T)": 12.01}, {"member": "e⁻ + AlMe(OH) → Al(OH)⁺ + CH3 + 2 e⁻", "ωB97M-V": 10.33, "PBE0-D3(BJ)": 10.4, "r²SCAN-D4": 10.25, "B2GP-PLYP-D3(BJ)": 10.25, "CCSD(T)": 10.33}, {"member": "e⁻ + GaMe(OH) → Ga(OH)⁺ + CH3 + 2 e⁻", "ωB97M-V": 10.48, "PBE0-D3(BJ)": 10.45, "r²SCAN-D4": 10.42, "B2GP-PLYP-D3(BJ)": 10.44, "CCSD(T)": 10.53}, {"member": "e⁻ + InMe(OH) → In(OH)⁺ + CH3 + 2 e⁻", "ωB97M-V": 9.76, "PBE0-D3(BJ)": 9.65, "r²SCAN-D4": 9.59, "B2GP-PLYP-D3(BJ)": 9.7, "CCSD(T)": 9.75}, {"member": "e⁻ + SiMe(OH) → Si(OH)⁺ + CH3 + 2 e⁻", "ωB97M-V": 9.65, "PBE0-D3(BJ)": 9.84, "r²SCAN-D4": 9.74, "B2GP-PLYP-D3(BJ)": 9.66, "CCSD(T)": 9.78}, {"member": "e⁻ + GeMe(OH) → Ge(OH)⁺ + CH3 + 2 e⁻", "ωB97M-V": 9.56, "PBE0-D3(BJ)": 9.64, "r²SCAN-D4": 9.57, "B2GP-PLYP-D3(BJ)": 9.55, "CCSD(T)": 9.66}, {"member": "e⁻ + SnMe(OH) → Sn(OH)⁺ + CH3 + 2 e⁻", "ωB97M-V": 9.15, "PBE0-D3(BJ)": 9.15, "r²SCAN-D4": 9.07, "B2GP-PLYP-D3(BJ)": 9.08, "CCSD(T)": 9.19}], "agreement": {"margin": 0.05, "all methods": {"on_each_member's_sign": {"agree": 9, "disagree": 0}, "on_each_pair's_order": {"agree": 32, "disagree": 1, "too_close_to_tell": 3}}, "PBE0-D3(BJ) against ωB97M-V": {"on_each_member's_sign": {"agree": 9, "disagree": 0}, "on_each_pair's_order": {"agree": 33, "disagree": 1, "too_close_to_tell": 2}, "mean_difference": 0.0222, "mean_absolute_difference_as_percent_of_the_mean_size": 0.7, "mean_absolute_difference_in_changes_between_members_as_percent_of_their_mean_size": 9.5}, "r²SCAN-D4 against ωB97M-V": {"on_each_member's_sign": {"agree": 9, "disagree": 0}, "on_each_pair's_order": {"agree": 33, "disagree": 1, "too_close_to_tell": 2}, "mean_difference": -0.0722, "mean_absolute_difference_as_percent_of_the_mean_size": 0.9, "mean_absolute_difference_in_changes_between_members_as_percent_of_their_mean_size": 9.8}, "B2GP-PLYP-D3(BJ) against ωB97M-V": {"on_each_member's_sign": {"agree": 9, "disagree": 0}, "on_each_pair's_order": {"agree": 35, "disagree": 0, "too_close_to_tell": 1}, "mean_difference": -0.0533, "mean_absolute_difference_as_percent_of_the_mean_size": 0.5, "mean_absolute_difference_in_changes_between_members_as_percent_of_their_mean_size": 3.4}, "CCSD(T) against ωB97M-V": {"on_each_member's_sign": {"agree": 9, "disagree": 0}, "on_each_pair's_order": {"agree": 35, "disagree": 0, "too_close_to_tell": 1}, "mean_difference": 0.0311, "mean_absolute_difference_as_percent_of_the_mean_size": 0.4, "mean_absolute_difference_in_changes_between_members_as_percent_of_their_mean_size": 5.7}}}, {"quantity": "the threshold at 0 K of dissociative attachment, with the electron on what remains, in eV", "methods_and_checks": ["A threshold is the least energy that an electron has to bring for the parts at rest, with no barrier or resonance calculated, and a negative one means that the step gives out energy. Single points in PySCF, in a triple-zeta basis with diffuse functions (quadruple zeta for CCSD(T)), on ωB97X-D3(BJ) structures, with a shared spin–orbit shift and, unless the value is vertical, zero-point energy. A member may never have been made. Each ion has the lowest form that any start reached. Other isomers weren't searched for, and may lie lower. Thresholds of attachment aren't checked against measurements."], "members": [{"member": "e⁻ + MgMe(OH) → Mg(OH)⁻ + CH3", "ωB97M-V": 1.66, "PBE0-D3(BJ)": 1.48, "r²SCAN-D4": 1.45, "B2GP-PLYP-D3(BJ)": 1.6, "CCSD(T)": 1.58}, {"member": "e⁻ + ZnMe(OH) → Zn(OH)⁻ + CH3", "ωB97M-V": 1.7, "PBE0-D3(BJ)": 1.66, "r²SCAN-D4": 1.56, "B2GP-PLYP-D3(BJ)": 1.66, "CCSD(T)": 1.76}, {"member": "e⁻ + InMe(OH) → In(OH)⁻ + CH3", "ωB97M-V": 0.63, "PBE0-D3(BJ)": 0.54, "r²SCAN-D4": 0.43, "B2GP-PLYP-D3(BJ)": 0.52, "CCSD(T)": 0.51}, {"member": "e⁻ + SiMe(OH) → Si(OH)⁻ + CH3", "ωB97M-V": 2.92, "PBE0-D3(BJ)": 2.56, "r²SCAN-D4": 2.35, "B2GP-PLYP-D3(BJ)": 2.73, "CCSD(T)": 2.74}, {"member": "e⁻ + GeMe(OH) → Ge(OH)⁻ + CH3", "ωB97M-V": 2.25, "PBE0-D3(BJ)": 2.06, "r²SCAN-D4": 1.86, "B2GP-PLYP-D3(BJ)": 2.19, "CCSD(T)": 2.18}, {"member": "e⁻ + SnMe(OH) → Sn(OH)⁻ + CH3", "ωB97M-V": 1.67, "PBE0-D3(BJ)": 1.51, "r²SCAN-D4": 1.31, "B2GP-PLYP-D3(BJ)": 1.63, "CCSD(T)": 1.6}], "agreement": {"margin": 0.05, "all methods": {"on_each_member's_sign": {"agree": 6, "disagree": 0}, "on_each_pair's_order": {"agree": 12, "disagree": 0, "too_close_to_tell": 3}}, "PBE0-D3(BJ) against ωB97M-V": {"on_each_member's_sign": {"agree": 6, "disagree": 0}, "on_each_pair's_order": {"agree": 12, "disagree": 0, "too_close_to_tell": 3}, "mean_difference": -0.17, "mean_absolute_difference_as_percent_of_the_mean_size": 9.4, "mean_absolute_difference_in_changes_between_members_as_percent_of_their_mean_size": 14.5}, "r²SCAN-D4 against ωB97M-V": {"on_each_member's_sign": {"agree": 6, "disagree": 0}, "on_each_pair's_order": {"agree": 12, "disagree": 0, "too_close_to_tell": 3}, "mean_difference": -0.312, "mean_absolute_difference_as_percent_of_the_mean_size": 17.3, "mean_absolute_difference_in_changes_between_members_as_percent_of_their_mean_size": 21.7}, "B2GP-PLYP-D3(BJ) against ωB97M-V": {"on_each_member's_sign": {"agree": 6, "disagree": 0}, "on_each_pair's_order": {"agree": 12, "disagree": 0, "too_close_to_tell": 3}, "mean_difference": -0.0833, "mean_absolute_difference_as_percent_of_the_mean_size": 4.6, "mean_absolute_difference_in_changes_between_members_as_percent_of_their_mean_size": 7.2}, "CCSD(T) against ωB97M-V": {"on_each_member's_sign": {"agree": 6, "disagree": 0}, "on_each_pair's_order": {"agree": 12, "disagree": 0, "too_close_to_tell": 3}, "mean_difference": -0.0767, "mean_absolute_difference_as_percent_of_the_mean_size": 5.4, "mean_absolute_difference_in_changes_between_members_as_percent_of_their_mean_size": 10.3}}}]}